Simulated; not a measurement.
{"material": "amorphous Si₅₈Al₁₅B₁₄Sr₁₃ oxynitride with 58% N", "nominal_atomic_percent": {"Al": 6.42, "B": 5.99, "N": 33.18, "O": 24.03, "Si": 24.82, "Sr": 5.56}, "how_its_cells_were_made": "The learned potential PET-MAD-S 1.6 cooled 6 melts of about 99 atoms (starting temperature 4000 to 4300 K) at 110 to 120 K/ps, with its pressure corrected to DFT's, to 45% of their starting temperature, and then to 300 K in a few ps. VASP, in r²SCAN+rVV10 without spin, then relaxed each glass's atoms and volume at 0 K. Springs kept the hot anions from pairing. So fast a quench leaves more disorder than a real glass has, and the composition may really crystallise or unmix.", "caution": "Some of these results are doubtful; see the notes after them.", "cell": "Number 3 of 6. One cell's values scatter about the glass's.", "atoms_in_the_cell": {"Al": 6, "B": 6, "N": 34, "O": 25, "Si": 26, "Sr": 6}, "structure": {"method": "A learned potential's quench, last relaxed in r²SCAN+rVV10 by our DFT code.", "cubic_cell_side_angstrom": 11.104, "positions_angstrom": {"Al": [[9.45, 8.27, 1.85], [7.84, 10.66, 7.87], [9.25, 3.9, 10.64], [4.47, 10.48, 6.56], [0.9, 3.4, 0.57], [9.69, 1.85, 9.16]], "B": [[1.58, 8.97, 4.96], [10.99, 11.1, 4.56], [3.29, 3.61, 7.94], [4.17, 0.34, 3.65], [5.37, 2.84, 1.42], [8.57, 8.3, 7.14]], "N": [[10.57, 0.34, 9.81], [8.79, 0.3, 0.99], [10.7, 0.84, 5.65], [4.48, 8.66, 6.78], [5.6, 4.21, 1.71], [7.27, 7.92, 6.55], [6.86, 4.97, 6.34], [1.55, 9.88, 10.36], [6.38, 6.49, 10.98], [2.96, 0.89, 3.11], [10.24, 9.1, 0.37], [5.52, 6.5, 8.22], [9.09, 5.72, 9.97], [9.05, 5.66, 5.23], [6.13, 0.23, 10.99], [2.33, 7.89, 5.05], [8.31, 4.54, 0.98], [9.21, 7.07, 7.52], [6.34, 9.12, 0.89], [6.0, 8.75, 9.21], [2.06, 3.25, 8.22], [4.55, 3.84, 7.54], [8.24, 2.34, 10.22], [5.43, 0.07, 2.86], [6.77, 2.19, 1.69], [10.92, 3.24, 10.14], [1.5, 7.5, 0.73], [0.22, 5.34, 8.17], [0.26, 7.6, 9.27], [1.64, 1.45, 0.46], [8.2, 10.18, 9.67], [0.81, 10.01, 4.78], [2.03, 3.37, 2.05], [10.46, 2.71, 7.68]], "O": [[2.34, 5.8, 9.86], [6.14, 10.88, 7.32], [5.55, 6.83, 2.47], [0.23, 5.04, 0.9], [5.96, 2.16, 4.47], [2.33, 7.05, 7.5], [4.26, 6.09, 5.97], [3.05, 11.09, 7.43], [8.07, 0.77, 3.58], [3.82, 4.93, 3.51], [10.59, 0.17, 3.2], [4.19, 0.04, 4.99], [8.11, 7.18, 1.37], [3.99, 7.64, 10.41], [3.55, 5.78, 1.08], [9.05, 9.56, 7.17], [8.6, 2.87, 5.64], [1.71, 3.92, 4.79], [7.62, 4.09, 3.58], [8.79, 9.43, 2.9], [3.82, 10.14, 0.96], [10.61, 7.2, 2.49], [4.28, 2.16, 1.05], [8.63, 1.1, 7.54], [1.48, 5.82, 3.06]], "Si": [[9.06, 10.99, 2.65], [6.55, 1.27, 3.32], [7.25, 3.88, 2.05], [0.56, 8.52, 10.7], [8.01, 5.96, 0.12], [7.51, 1.31, 0.27], [5.26, 5.28, 7.01], [9.47, 10.48, 10.77], [2.78, 1.87, 1.75], [10.08, 6.44, 8.81], [0.95, 0.3, 10.6], [8.04, 6.32, 6.41], [4.62, 5.47, 2.24], [9.69, 1.9, 6.44], [2.26, 4.4, 3.38], [6.44, 7.51, 1.29], [0.63, 6.33, 1.77], [1.43, 6.43, 8.67], [3.41, 7.45, 6.28], [8.06, 4.33, 5.11], [5.45, 7.18, 9.75], [0.45, 3.64, 8.54], [5.88, 8.1, 7.53], [5.33, 10.51, 1.29], [6.75, 9.78, 10.4], [2.85, 6.72, 0.0]], "Sr": [[6.36, 2.23, 6.79], [0.46, 10.16, 7.53], [1.81, 9.9, 2.22], [0.38, 5.9, 5.39], [2.22, 1.69, 5.63], [3.85, 10.38, 9.61]]}}, "density": {"method": "The volume that VASP's r²SCAN+rVV10 gave after the learned potential's quench.", "known_error": "It was 4% from the measured density (root mean square) in 45 oxide glasses and dense films.", "g_per_cm3": 2.86}, "thermal_conductivity": {"method": "Calculated by the harmonic theory of Allen and Feldman, in r²SCAN+rVV10 without spin, by our plane-wave PAW DFT code. That relaxed the cell's atoms again at its volume, to 0.003 eV/Å, and found its force constants by perturbation theory, at 500 eV and Γ. They were interpolated to 4×4×4 wavevectors, with the long-ranged forces of the Born charges. A mode's diffusivity sums its couplings to the others by the heat flux, and we gave that sum's delta function a Gaussian's standard deviation of 1.5 meV, which is four spacings of the lower half of the modes. The modes have Bose–Einstein statistics, and the structure is frozen at every temperature. Anharmonicity, the long free paths of sound waves, any electrons' heat and a film's interfaces are left out.", "known_error": "It usually reads low, and it failed its check on films. For about 55 bulk oxide glasses at room temperature, it gave a median 0.8 of the measured value, and 0.65 to 1.1 for eight in ten. About a quarter of those were measured as diffusivities, which we multiplied by our own heat capacities. For 19 oxide and nitride films the median was 0.8 too, but that range was 0.5 to 1.6, and it predicted the changes between one laboratory's films no better than assuming none. In–Zn and In–Ga–Zn oxides read 0.45 to 0.75, and no oxide of Hf or Zr could be checked. Other temperatures are nearly unchecked, and the cold values can be much lower still, as Si₃N₄'s was at 100 K.", "at_300_k_w_per_m_k": 0.869, "along_x_y_and_z_at_300_k_w_per_m_k": [1.01, 0.938, 0.658], "by_temperature_w_per_m_k": {"100 K": 0.377, "150 K": 0.559, "200 K": 0.694, "250 K": 0.794, "300 K": 0.869, "400 K": 0.969, "500 K": 1.03, "600 K": 1.07}}, "dielectric_response": {"method": "Perturbation theory in r²SCAN+rVV10 by our DFT code, on a shifted 2×2×2 mesh, with the ions' part from the harmonic modes at Γ. One soft mode can dominate that part in a cell.", "known_error": "These weren't themselves checked against measurements. In 356 oxide cells both constants were a median 2% above those of a method in VASP, whose static constant erred by about 25% against measured oxides. That one was 1.6 to 1.8 times too high for five of nine films with much La or Zr, and only 0.4 to 0.6 of the four highest measured constants, those of Nb₂O₅, SrTa₂O₆, LaLuO₃ and a bismuth borate.", "electronic_dielectric_constant": 3.14, "static_dielectric_constant": 7.25, "mean_born_charges_e": {"Al": 2.64, "B": 1.92, "N": -2.22, "O": -1.9, "Si": 3.11, "Sr": 2.46}}, "notes_on_the_results": {"caution": ["In this cell, as last relaxed in r²SCAN+rVV10 by our DFT code, boron has only two neighbours within 2 Å at 2 of 6 sites. The learned potential's fast quench often leaves such atoms, which a real glass needn't have. In r²SCAN+rVV10, cells with them typically have a harmonic mode at 1,800 to 2,100 cm⁻¹, which cells without them lack."]}, "run_times": ["r²SCAN+rVV10 relaxation, perturbation theory with a field and Allen–Feldman sums in our DFT code (103 atoms): 397 s on 16 vCPUs (AMD EPYC)."]}